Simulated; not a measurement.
{"formula": "RbAgRhF6", "space_group": "P312", "property": "orbital make-up of the electronic states", "method": {"name": "r²SCAN, with Löwdin's projections of the states", "program": "our DFT code", "known_error": "In our tests on 61 crystals, our DFT code and VASP agreed within 0.05 eV on a centre and 1 point on a share nine times in ten, but another choice of orbitals often changes a share by 10 to 60% of itself, and typically moves a centre by 0.1 eV, or by 0.3 for an early metal's d and 0.7 for a metal's p."}, "notes": ["Our DFT code projects the states on free atoms' orbitals, made orthogonal by Löwdin's method, and our own script averages over energy, so counts and shares are approximate.", "A shell's centre is the mean energy of the middle 80% of its filled states, over all its element's atoms, and its marks are the means around their 10% and 90% points. Its count includes its share of the bonds, so a formally empty shell has one too.", "What a shell has below the lowest energy that is counted, as in the 2s bands of N, O and F, is left out, so its count can be short.", "Energies are from the valence-band top, and states are counted down to −12 eV, or −17 for Rb 4p. A shell may have gaps between its marks, so its centre is a mean and needn't be a level. Weight in a distant band can pull a mark far out, and the centre too.", "The shares of the highest filled and the lowest empty state are means over any states that are degenerate with them. Those within 0.3 eV can differ, since a flatter band nearby can outweigh that state.", "The rest of the states lies in shells that aren't named, such as most elements' outer s, or in no orbital, as between the atoms. Most metals' empty p shells aren't projected on, so their neighbours' counts and shares take in part of that weight.", "These states are calculated without spin–orbit coupling, which would split Rb 4p.", "The remaining notes are on the crystal's structure and ground state.", "r²SCAN can choose the wrong magnetic order, or give one to a crystal that really has none."], "caution": "The crystal's structure or ground state is in some doubt; see the notes after the results.", "structure": {"cell": {"a": 5.913, "c": 5.621}, "sites": [["Rb", "1a", 0, 0, 0], ["Ag", "1d", "1/3", "2/3", 0.5], ["Rh", "1f", "2/3", "1/3", 0.5], ["F", "6l", 0.4005, 0.0601, 0.6923]], "relaxed_in": "r²SCAN", "starting_structure": "a calculated one from the Alexandria database"}, "values": {"filled_shells": {"Rb 4p": {"electrons_per_atom": 6.0, "centre_eV": -8.78, "lower_mark_eV": -8.8, "upper_mark_eV": -8.4}, "Ag 4d": {"electrons_per_atom": 9.9, "centre_eV": -1.04, "lower_mark_eV": -2.8, "upper_mark_eV": -0.3}, "Rh 4d": {"electrons_per_atom": 6.7, "centre_eV": -3.32, "lower_mark_eV": -6.4, "upper_mark_eV": -0.3}, "F 2p": {"electrons_per_atom": 5.6, "centre_eV": -4.04, "lower_mark_eV": -5.9, "upper_mark_eV": -2.1}}, "shares_within_0.3_eV_of_the_valence_band_top_percent": {"Ag 4d": 39, "Rh 4d": 30, "F 2p": 29, "the rest": 2}, "shares_within_0.3_eV_of_the_conduction_band_bottom_percent": {"Rh 4d": 60, "F 2p": 29, "Ag 4d": 9, "the rest": 2}, "shares_of_the_highest_filled_state_percent": {"Ag 4d": 35, "F 2p": 32, "Rh 4d": 32, "the rest": 1}, "shares_of_the_lowest_empty_state_percent": {"Rh 4d": 68, "F 2p": 25, "Ag 4d": 2, "the rest": 5}, "other_spins_edge_below_the_valence_band_top_eV": 0.25, "other_spins_edge_above_the_conduction_band_bottom_eV": 2.45, "top_and_bottom_have_opposite_spins": false}, "ground_state": {"method": "r²SCAN", "program": "our DFT code", "energy_above_hull_meV_per_atom": 34, "magnetic_order": "ferromagnetic", "kind_of_order_is_decided_in_this_method": false}, "notes_on_the_results": {"notes": ["The highest energy at which Rb 4p holds most of the states is −8.73 eV, and the next band begins 2.20 eV above that.", "The remaining notes are on the crystal's structure and ground state.", "The magnetic order is undecided, since the lowest states are too close to rank with confidence.", "The Rh ions lie on a symmetry axis and, by a rough count from the net moment, may have their d level partly filled. Uniform strains that split it led to no clearly lower state, but no run started from a Jahn–Teller distortion that alternates from ion to ion. So r²SCAN could have missed a gap that needs such a distortion, or an order of the orbitals or charges.", "Without a U, the gap in r²SCAN of a compound with moments on an open d shell can be several times too narrow.", "The ground state leaves out spin–orbit coupling, which is strong on Rh, and can change or remove the moments, and with them the order and any gap."]}, "run_times": {"this_property": ["Our DFT code, r²SCAN single point with density of states (9 atoms, 7×7×7 k-mesh, 1,210-point k-mesh for the density of states, spin-polarised): 60 s on 16 vCPUs (Intel Xeon)."]}}